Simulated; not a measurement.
{"formula": "Rb3Tl(SeO4)2", "space_group": "P-3m1", "property": "spin–orbit splittings at the band edges", "method": {"name": "r²SCAN with spin–orbit coupling", "program": "dft", "known_error": "In our tests on 11 semiconductors with no atom heavier than tellurium, r²SCAN's split-off energies were typically 5% under the measured ones (in Carrier and Wei, arXiv:cond-mat/0403409), while its gaps are usually too narrow, and its spin splittings have had only one test against measurement (Sakano et al., arXiv:1205.3005)."}, "notes": ["The bands, and so the gap, were made self-consistent with spin–orbit coupling, with no atom moved.", "The crystal has an inversion, which with time reversal keeps every level twofold, so no band's spins are split.", "The remaining notes are on the crystal's structure and ground state.", "The gap in r²SCAN is typically 20 to 30% too narrow, by our tests.", "With spin–orbit coupling a gap in r²SCAN is usually too narrow, so it needn't be nearer the real one than the gap without."], "values": {"r²SCAN_gap_without_the_coupling_eV": 3.98, "r²SCAN_gap_with_the_coupling_eV": 3.84, "valence_top_at": "H", "conduction_bottom_at": "A", "valence_spin_splitting_meV": 0, "valence_spin_splitting_coefficient_α_eV_Å": 0, "conduction_spin_splitting_meV": 0, "conduction_spin_splitting_coefficient_α_eV_Å": 0}, "structure": {"cell": {"a": 6.24, "c": 8.054}, "sites": [["Rb", "1a", 0, 0, 0], ["Rb", "2d", "1/3", "2/3", 0.33], ["Tl", "1b", 0, 0, 0.5], ["Se", "2d", "1/3", "2/3", 0.7926], ["O", "2d", "1/3", "2/3", 0.9951], ["O", "6i", 0.1902, 0.8098, 0.7182]], "relaxed_in": "r²SCAN", "starting_structure": "a calculated one from the Alexandria database"}, "ground_state": {"method": "r²SCAN", "program": "dft", "energy_above_hull_meV_per_atom": 19, "magnetic_order": "none"}, "notes_on_the_results": {"notes": ["Without the coupling, neither edge is a threefold level that lies clear of the other bands, so no split-off energy is given."]}, "run_times": {"this_property": ["r²SCAN+SOC single point with band energies (14 atoms, 36 k-points, with a search for the band edges over many further k-points): 13 s on 16 vCPUs (Intel Xeon)."]}}